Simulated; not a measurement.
{"formula": "W2SeS3", "space_group": "Pm", "property": "point defect", "of": {"defect": "W vacancy", "site": ["W", "1b", 0.4943, 0.5, 0.9994]}, "method": {"name": "r²SCAN+rVV10 supercell at one k-point, searched from several starting structures in PBEsol, corrected for its size, and set against HSE06's band edges", "program": "VASP 6.6.1, with our DFT code for the band edges and the permittivity, and pydefect 0.10.1 for the correction", "known_error": "This sort of defect wasn't checked systematically, but donors' levels deeper than 0.1 eV were 0.4 eV from measured ones on average, and anion vacancies' 0.6 eV; formation energies were 0.5 eV off for Schottky and Frenkel pairs, nearly all in halides, and a like calculation of neutral oxygen vacancies was 0.8 eV off."}, "notes": ["Charges from +2 to −4 were calculated, in a supercell of 48 atoms whose images lie 9.7 Å apart. There, at one mean-value k-point, away from Γ, VASP relaxed 60 defect structures with PBEsol, and then, with r²SCAN+rVV10, the best at each charge that the defect held. A relaxation stops, often at its first step in the second functional, once it is predicted to gain under 4 meV more in the first or 8 meV in the second, and that gain is counted. One that runs out of steps may have up to 50 meV left. The size correction (after Kumagai and Oba) uses a static permittivity of 5.7 to 13.7 by axis. Of two sites it is on the one that is lowest at a charge of −4, by 0.00 eV in PBEsol. Its other charges were started only there, and on another site its levels may differ.", "The remaining notes are on the crystal's structure and ground state.", "The gap in r²SCAN+rVV10 is typically 20 to 30% too narrow, by our tests.", "With spin–orbit coupling a gap in r²SCAN+rVV10 is usually too narrow, so it needn't be nearer the real one than the gap without."], "caution": "Some of these results are doubtful; see the notes after them.", "values": {"host_band_gap_eV": 1.54, "stable_charges": [0, -1, -2, -3], "further_charges_may_be_stable": true, "transition_levels": [{"charges": "0/-1", "above_valence_band_eV": 0.41, "below_conduction_band_eV": 1.13}, {"charges": "-1/-2", "above_valence_band_eV": 0.82, "below_conduction_band_eV": 0.71}, {"charges": "-2/-3", "above_valence_band_eV": 1.3, "below_conduction_band_eV": 0.23}], "formation_energy_with_fermi_level_at_valence_band_top_eV": {"+2": 5.37, "+1": 4.57, "0": 4.38, "-1": 4.79, "-2": 5.62, "-3": 6.92, "-4": 8.65}, "formation_energy_with_fermi_level_in_mid_gap_eV": 4.03, "growth_for_these_energies": {"favours_the_defect": "most", "chemical_potentials_from_elements_at_0_K_eV": {"W": -1.84}, "in_equilibrium_with": ["elemental Se", "solid WSe₂ from the Materials Project"]}, "opposite_growth": {"chemical_potentials_from_elements_at_0_K_eV": {"W": 0.0}, "in_equilibrium_with": ["elemental W"], "adds_to_formation_energy_eV": 1.84}, "unpaired_electrons": {"0": 0, "-1": 1, "-2": 0, "-3": 1}, "capture_of_a_carrier": {"charge_before": -2, "captures": "hole", "zero_phonon_line_eV": 0.82, "relaxation_energy_eV": 0.07, "mean_phonon_energy_meV": null, "huang_rhys_factor": null, "classical_barrier_to_nonradiative_capture_eV": null, "emission_peak_if_radiative_eV": 0.76, "emission_width_at_300_K_eV": 0.14}}, "structure": {"cell": {"a": 5.544, "b": 3.204, "c": 7.343, "beta": 120.31}, "sites": [["W", "1a", 0, 0, 0], ["W", "1b", 0.4943, 0.5, 0.9994], ["Se", "1a", 0.8442, 0, 0.2696], ["S", "1a", 0.5032, 0, 0.758], ["S", "1b", -0.0016, 0.5, 0.7539], ["S", "1b", 0.3274, 0.5, 0.2443]], "relaxed_in": "r²SCAN+rVV10", "starting_structure": "a calculated one from the Open Quantum Materials Database"}, "ground_state": {"method": "r²SCAN+rVV10", "program": "our DFT code", "energy_above_hull_meV_per_atom": 3, "magnetic_order": "none"}, "notes_on_the_results": {"notes": ["Aligned by the mean electrostatic potential, HSE06's valence-band top lies 0.22 eV below r²SCAN+rVV10's, and its conduction-band bottom 0.18 eV above r²SCAN+rVV10's, whose gap is 1.13 eV with the supercell's settings. These values leave out spin–orbit coupling, which narrows the ground state's gap by 0.13 eV. Unless it is said below, a deep level stays put while those edges move, so its depth changes by that edge's shift.", "No positive state was found to be stable in the gap (though the crossing (+1/0) lies only 0.18 eV inside the valence band).", "At a charge of −3, with one unpaired electron and 67% of the atoms' spin on three W and one Se, its 4 nearest S (at first 2.41 Å away) move about 0.05 Å outwards, and its 2 nearest Se (at first 2.53 Å away) move about 0.05 Å inwards. At a charge of −2, its 4 nearest S (at first 2.41 Å away) move about 0.1 Å outwards, and its 2 nearest Se (at first 2.53 Å away) move by up to 0.3 Å inwards. At a charge of −1, with one unpaired electron and 57% of the atoms' spin on three W, its 4 nearest S (at first 2.41 Å away) move about 0.1 Å outwards, and its 2 nearest Se (at first 2.53 Å away) move about 0.15 Å inwards. At a charge of 0, its 4 nearest S (at first 2.41 Å away) move by up to 0.2 Å outwards and 0.1 Å inwards, and its 2 nearest Se (at first 2.53 Å away) move about 0.2 Å inwards.", "These energies put the crystal 3 meV per atom above its competing phases of other formulas, which is within the functional's error, so it is taken as level with them, which narrows the chemical potentials' range or fixes them.", "At a charge of −2 the defect can capture a hole from the valence-band top, which frees 0.82 eV. The atoms then move, by 1.6 amu^½ Å in mass-weighted distance, and give 0.07 eV to phonons, so the emission peaks at 0.76 eV. They relax too little within the cell for the phonons' energy to be told from noise, but by a classical estimate the band is 0.14 eV wide at half its height at 300 K. As it came, that energy is 23 meV, for a Huang–Rhys factor of 3.0, which is only for information. The two states' parabolas cross 2.1 eV up, which is the classical barrier to capture without light. Any error in HSE06's gap passes into these energies. With so little relaxation the barrier can't be told from noise either. In our tests in GaN, this method's emission peaks were 0.15 to 0.9 eV too low.", "At a charge of −2 or above, the vacancy's holes can bond the anions around it in many ways. So further starting structures brought those anions together, or moved one towards the empty site. The most promising new structures, if any, were also relaxed in r²SCAN+rVV10, and count where it finds them clearly lower. A still lower one isn't ruled out. That near the conduction-band bottom, and at so high a charge, (−2/−3) may not lie in the gap at all, given the error of the correction for the cell's size.", "The closed shell at a charge of −4 didn't come out stable, but may be, since in r²SCAN the size correction and the valence-band top's move to HSE06's come to over two thirds of its level's height.", "At a charge of +2, where it isn't stable, the last carriers may be the band's own, which only so small a cell holds near the defect. The size correction reaches 3.7 eV, so the energy at a charge of −3 and −4 is less sure.", "The remaining notes are on the crystal's structure and ground state.", "The crystal's relaxation moved far from the starting structure."]}, "run_times": {"this_property": ["Our DFT code, r²SCAN single point, 2 runs (6 atoms): 7 s (72 k-points) and 13 s (320 k-points) on 4 vCPUs (AMD EPYC).", "Our DFT code, r²SCAN single point with band energies, 3 runs (6 atoms): from 6 s (180 k-points, bands at 4 k-points) to 18 s (72 k-points, bands at 165 k-points) on 4 vCPUs (AMD EPYC), summing to 33 s.", "Our DFT code, HSE06 single point with band energies (6 atoms, 144 k-points, bands at 3 k-points): 67 s on 16 vCPUs (AMD EPYC).", "Our DFT code, r²SCAN DFPT Γ-point phonons, permittivity and Born charges with their ground state (6 atoms, 140 k-points, further k-points of its own for the field's response): 30 s on 16 vCPUs (AMD EPYC).", "pydefect, finite-size charge corrections, 62 runs: 1 to 3 s each on 4 vCPUs, summing to 2.5 min.", "Its runs, timed or not, include those on the perfect crystal, and any on an element, but not those behind its hull of competing phases."]}}